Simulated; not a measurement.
{"formula": "RbNaNpCl6", "space_group": "P-31c", "property": "orbital make-up of the electronic states", "method": {"name": "r²SCAN+U (U = 1 eV on Np), with Löwdin's projections of the states", "program": "dft", "known_error": "We haven't tested it with a U on an f shell, and without a U another choice of orbitals often changes a share by 10 to 60% of itself, and typically moves a centre by 0.1 eV, or by 0.3 for an early metal's d and 0.7 for a metal's p."}, "notes": ["The DFT code projects the states on free atoms' orbitals, made orthogonal by Löwdin's method, and our own script averages over energy, so counts and shares are approximate.", "A shell's centre is the mean energy of the middle 80% of its filled states, over all its element's atoms, and its marks are the means around their 10% and 90% points. Its count includes its share of the bonds, so a formally empty shell has one too.", "Energies are from the valence-band top, and states are counted down to −12 eV, or −17 for Rb 4p, Np 6d and Cl 3p. A shell may have gaps between its marks, so its centre is a mean and needn't be a level. Weight in a distant band can pull a mark far out, and the centre too.", "The U lowers the filled states of the shell that it acts on and raises the empty ones, so these figures depend on its size.", "In reality the 5f states of Np are much changed by spin–orbit coupling and by correlation, which are left out, so their figures are only a rough guide.", "The shares of the highest filled and the lowest empty state are means over any states that are degenerate with them. Those within 0.3 eV can differ, since a flatter band nearby can outweigh that state.", "The rest of the states lies in shells that aren't named, such as most elements' outer s, or in no orbital, as between the atoms. Most metals' empty p shells aren't projected on, so their neighbours' counts and shares take in part of that weight.", "The d shell of Np is wide enough to take in part of the neighbours' states, so its weight in the filled states can be too high.", "These states are calculated without spin–orbit coupling, which would split Rb 4p.", "The remaining notes are on the crystal's structure and ground state.", "The ground state's moments on neptunium are the spins alone, without the orbital moments that spin–orbit coupling brings. The real moments on neptunium, and their order, may be quite different, or they may vanish.", "With spin–orbit coupling a gap in r²SCAN+U is usually too narrow, so it needn't be nearer the real one than the gap without.", "r²SCAN+U can choose the wrong magnetic order, or give one to a crystal that really has none."], "caution": "The crystal's structure or ground state is in some doubt; see the notes after the results.", "structure": {"cell": {"a": 7.097, "c": 14.134}, "sites": [["Rb", "2b", 0, 0, 0], ["Na", "2c", "1/3", "2/3", 0.25], ["Np", "2d", "2/3", "1/3", 0.25], ["Cl", "12i", 0.0195, 0.3764, 0.6437]], "relaxed_in": "r²SCAN+U (U = 1 eV on Np)", "starting_structure": "a calculated one from the Alexandria database"}, "values": {"filled_shells": {"Rb 4p": {"electrons_per_atom": 6.0, "centre_eV": -8.7, "lower_mark_eV": -8.7, "upper_mark_eV": -8.7}, "Np 6d": {"electrons_per_atom": 2.1, "centre_eV": null, "lower_mark_eV": null, "upper_mark_eV": -1.7}, "Np 5f": {"electrons_per_atom": 3.8, "centre_eV": -0.71, "lower_mark_eV": -1.6, "upper_mark_eV": 0.0}, "Cl 3p": {"electrons_per_atom": 5.4, "centre_eV": -1.43, "lower_mark_eV": -2.4, "upper_mark_eV": -0.6}}, "shares_within_0.3_eV_of_the_valence_band_top_percent": {"Np 5f": 62, "Cl 3p": 37, "the rest": 1}, "shares_within_0.3_eV_of_the_conduction_band_bottom_percent": {"Np 5f": 85, "Cl 3p": 13, "the rest": 2}, "shares_of_the_highest_filled_state_percent": {"Np 5f": 56, "Cl 3p": 43, "the rest": 1}, "shares_of_the_lowest_empty_state_percent": {"Np 5f": 86, "Cl 3p": 11, "the rest": 2}, "other_spins_edge_below_the_valence_band_top_eV": 0.64, "other_spins_edge_above_the_conduction_band_bottom_eV": 0.66, "top_and_bottom_have_opposite_spins": false}, "ground_state": {"method": "r²SCAN+U", "program": "dft", "energy_above_hull_meV_per_atom": 4, "magnetic_order": "ferromagnetic", "kind_of_order_is_decided_in_this_method": false}, "notes_on_the_results": {"notes": ["Part of Np 6d lies far down, among the s bands, which pull its lower mark down to −13.7 eV, and can pull its centre too, which comes out at −4.27 eV, so neither is given as a value.", "The highest energy at which Rb 4p holds most of the states is −8.62 eV, and the next band begins 5.95 eV above that.", "The remaining notes are on the crystal's structure and ground state.", "The magnetic order is undecided, since the lowest states are too close to rank with confidence. The spins lie 7.1 Å or more apart and hardly couple, so they would be paramagnetic at all but the lowest temperatures.", "The electrons with a U may settle in several states, and this is the lowest that a search found in this cell."]}, "run_times": {"this_property": ["r²SCAN+U single point with density of states (18 atoms, 48 k-points, 324-point k-mesh for the density of states, spin-polarised): 34 s on 16 vCPUs (AMD EPYC)."]}}